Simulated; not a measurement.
{"fragment": "cyclo[C(CF3)CHC(CF3)OSiO]", "formula": "SiC5HO2F6", "face": "Rh(111)", "about": "Part of a network of reactions for the thermal atomic layer deposition of Rh on itself. The slab was cut from the crystal at rev-vdW-DF2's lattice (a = 3.811 Å), and is 6.6 Å thick, with its lowest 50% of atoms held. In rev-vdW-DF2's tests of this slab with Cl, CO and an adatom, a finer k-mesh than the energies' moved an energy of adsorption by up to 0.01 eV (0.6%), a wider cell (where the site was the same) by 0.04 eV (2.1%), and more held layers by 0.06 eV (3.0%), where the percentages are of those energies' mean size. The clean slab has no moment in rev-vdW-DF2, but r²SCAN+rVV10 has a magnetic state that is 3 meV an atom lower, which isn't used.", "method": "Plane-wave PAW DFT. rev-vdW-DF2 made the structures and vibrations, from starts that learned potentials proposed, and r²SCAN+rVV10, optB88-vdW and RPBE are single points on those structures. optB88-vdW is close kin to rev-vdW-DF2, so their agreement shows little, and RPBE has no dispersion, so it binds large fragments too weakly. A star marks what is adsorbed. Each fragment is alone in its cell on a clean face, where a film that grows is crowded and rough. Energies are electronic, with no zero-point energy unless they say so. The slab is Rh100, with its lowest 50 atoms held, in a cell of 1.57 nm² by 25 Å, with a dipole correction. Its k-mesh is 2×2 shifted for structures and 3×3 for energies, which are extrapolated from a Gaussian smearing of 0.2 eV. Each energy had a search for lower electronic states. rev-vdW-DF2's also tested for a magnet, and the other methods have spin only where it found one. Free molecules and solids were relaxed in rev-vdW-DF2 too, in cells and meshes of their own, and each method has one cutoff for them and the slab. Atoms count as bonded within 1.22 times the sum of their covalent radii plus 0.1 Å, and hollows of different stacking aren't told apart. Wavenumbers are with the slab held still, so by the reduced mass the stretch of a bond to one of its atoms is too low, by up to about half where that atom is much the lighter.", "search": "The learned potential PET-MAD relaxed 112 starts, which were made by docking it at random sites. It then tried 96 changes to the lowest. Another learned potential relaxed 144 more starts. DFT relaxed 4 of the proposed structures.", "known_errors": ["Against 9 binding energies of H, O and small molecules on Ru, Rh and Ir, derived from measurements, the mean absolute error was 0.33 eV (29% of the mean size) in rev-vdW-DF2, 0.49 (43%) in r²SCAN+rVV10, 0.33 (29%) in optB88-vdW and 0.29 (25%) in RPBE. In rev-vdW-DF2, all of them were too strong. RPBE's error is mostly that of NH₃ and two alkanes, which it binds too weakly or not at all. In rev-vdW-DF2, 7 differences between them of over 0.2 eV (0.61 on average) were 25% off, and 100% had the right sign. So rev-vdW-DF2 missed our pass mark (0.2 eV and 25%, with differences under 50% off and 85% right in sign). Trends between faces are barely tested. No measured case had a halogen, a precursor or a large ligand, or was on Mo or a compound.", "A random 75 early fragments were searched again, about three times as hard and from another seed. In rev-vdW-DF2 that found a state over 0.1 eV lower (3% of a mean formation energy) in 6 of them, by at most 0.8 eV. The larger ones among them had had about 50 to 65 starts on PET-MAD, where later ones have 112."], "first_starts_that_became_something_else_on_PET-MAD": {"[F][C]([F])([F])[C]1[CH][C]2([C]([F])([F])[F])[O][Si]2[O]1*": 11, "cyclo[C(CF3)CC(CF3)OSiO]* + H*": 5, "[F][C]([F])([F])[C]12[CH][C]1([C]([F])([F])[F])[O][Si][O]2*": 2, "[F][C]([F])([F])[C]1[C][C]2([C]([F])([F])[F])[O][Si]2[O]1* + H*": 1, "others": 1}, "formation_energy_eV": {"reaction": "6 HF(g) + 5 CH4(g) + 2 H2O(g) + SiH4(g) → cyclo[C(CF3)CHC(CF3)OSiO]* + 16.5 H2(g)", "rev-vdW-DF2": 6.47, "r²SCAN+rVV10": 6.72, "optB88-vdW": 6.17, "RPBE": 10.04, "range": "3.87 eV, 53% of their mean size (0.55 eV without RPBE)", "signs": "agree"}, "in_rev-vdW-DF2": {"bonded": "C to 1 Rh; O to 1 Rh; Si to 3 Rh", "bonds_to_the_slab_Å": {"C8–Rh(s)": [2.13], "O13–Rh(s)": [2.28], "Si14–Rh(s)": [2.28, 2.3, 2.7]}, "own_bonds_Å": {"F1–C2": 1.35, "C2–F3": 1.36, "C2–F4": 1.35, "C2–C5": 1.51, "C5–C6": 1.35, "C6–C8": 1.48, "C8–C9": 1.54, "C9–F10": 1.37, "C9–F11": 1.35, "C9–F12": 1.35, "C8–O13": 1.45, "O13–Si14": 1.75, "C5–O15": 1.36, "Si14–O15": 1.7}, "bader_charge_e": 0.19, "bader_charges_e": {"F1": -0.63, "C2": 1.76, "F3": -0.63, "F4": -0.61, "C5": 0.55, "C6": -0.02, "C8": 0.37, "C9": 1.73, "F10": -0.64, "F11": -0.62, "F12": -0.64, "O13": -1.2, "Si14": 1.97, "O15": -1.31}, "work_function_eV": {"clean": 5.42, "with_it": 5.64}, "d_band_centre_of_the_bonded_atoms_when_clean_eV": -1.77, "largest_move_of_a_slab_atom_Å": 0.23, "wavenumbers_cm-1": "30 39 41 59 63 74 104 133 148 171 212 238 263 279 294 333 354 374 410 436 488 507 537 546 604 636 657 692 730 749 752 808 844 926 1011 1049 1070 1090 1105 1128 1173 1246 1294 1576 3114", "poses_and_their_eV_above_it_on_the_structures_mesh": [["C to 1 Rh; O to 1 Rh; Si to 3 Rh", 0.0], ["C to 1 Rh (×3); Si to 3 Rh; O to 1 Rh", 0.07], ["C to 1 Rh (×3); Si to 4 Rh", 0.27]], "structure_Å": "F1 0.00 0.00 4.23; C2 -1.30 -0.33 4.04; F3 -1.33 -1.47 3.30; F4 -1.84 -0.61 5.24; C5 -2.06 0.78 3.35; C6 -1.46 1.91 2.89; H7 -0.40 2.05 3.09; C8 -2.18 3.03 2.25; C9 -1.97 4.31 3.08; F10 -2.70 5.37 2.61; F11 -2.36 4.13 4.36; F12 -0.67 4.68 3.10; O13 -3.61 2.84 2.20; Si14 -4.07 1.19 1.81; O15 -3.37 0.45 3.17; Rh(s) -1.52 3.17 0.22; Rh(s) -4.19 3.22 0.03; Rh(s) -5.57 0.82 0.14; Rh(s) -2.78 0.78 -0.06"}, "run_times": ["a search for a fragment's poses with the learned potential PET-MAD (115 atoms): 864 s on 16 vCPUs (Intel Xeon).", "relaxations with a learned potential, and not DFT (115 atoms): 25 s on one shared H100.", "rev-vdW-DF2 relaxation of a slab, 5 runs (100 to 115 atoms): 59 to 498 s each on 16 vCPUs (AMD EPYC, Intel Xeon).", "rev-vdW-DF2 single point on a slab, with a search for lower electronic states, 4 runs (100 to 115 atoms): 37 to 1,109 s each on 16 vCPUs (AMD EPYC, Intel Xeon).", "r²SCAN+rVV10 single point on a slab, with a search for lower electronic states, 2 runs (100 to 115 atoms): 352 to 615 s each on 16 vCPUs (AMD EPYC).", "optB88-vdW single point on a slab, with a search for lower electronic states, 2 runs (100 to 115 atoms): 75 to 209 s each on 16 vCPUs (AMD EPYC).", "RPBE single point on a slab, with a search for lower electronic states, 2 runs (100 to 115 atoms): 57 to 203 s each on 16 vCPUs (AMD EPYC, Intel Xeon).", "rev-vdW-DF2 force constants of an adsorbate by finite differences in the DFT code, 3 runs (115 atoms): 1,152 to 2,400 s each on 16 vCPUs (Intel Xeon)."]}